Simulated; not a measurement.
{"formula": "Zn2FeCr3O8", "space_group": "R-3m", "property": "lattice thermal conductivity", "of": {"temperature_K": 300}, "method": {"name": "the phonons' Boltzmann equation with three-phonon, four-phonon and isotope scattering but none by spins, and wave-like tunnelling between branches, on forces from r²SCAN+U", "program": "The DFT code, phono3py 4.13 and FourPhonon 1.3, with our own scripts for the force constants", "known_error": "In our test of r²SCAN near 300 K on 44 crystals that are bonded in three dimensions, it lay typically 13% above single crystals' measured values and 50% above polycrystals', and one in ten was off by a factor of 2. None of those was a metal or a magnet, or held hydrogen."}, "notes": ["The conductivity is a mean over directions, for the perfect lattice as it is at 0 K, whether or not that survives to this temperature.", "The force constants were fitted to the forces in 46 randomly displaced supercells, with Born charges found by perturbation theory with PBEsol+U, on the crystal as relaxed in that, with a U of 2.8 eV on Cr and 3.5 eV on Fe.", "The strongest bonds set the cubic forces' share, which says little of a loosely held atom.", "The carriers' medians are weighted by the heat that each mode carries, and that of the free path needn't be the product of the other two. These medians follow whichever modes still carry the heat, so more scattering can raise them.", "Branches are counted from the lowest at each wavevector.", "The phonons' mesh has 729 wavevectors, and a listed mode's share of the heat is that of all its equivalent wavevectors together. The modes nearest Γ also stand for the longer waves that the mesh misses, so their shares, and those of the lowest frequencies, depend on the mesh.", "Tunnelling between branches is in the conductivity, and is left out of the shares of the heat and of the medians.", "The grains' walls are taken to scatter every phonon. The values by axis within one grain include tunnelling.", "The crystal is taken as perfectly ordered, and any mixing of its elements on one kind of site, as in a solid solution, would usually lower the conductivity, and greatly if their masses differ widely.", "An element's sites are numbered in the order in which the structure lists them.", "The heat capacity and the diffusivity too are the vibrations' alone.", "Wavevectors q are in the reciprocal axes of the conventional cell.", "The remaining notes are on the crystal's structure and ground state.", "In our tests on oxides, the gap in r²SCAN with a U missed measured ones by 0.5 eV on average, and was about as often too wide as too narrow.", "r²SCAN+U can choose the wrong magnetic order, or give one to a crystal that really has none."], "caution": "The crystal's structure or ground state is in some doubt; see the notes after the results.", "values": {"conductivity_W_per_m_K": 34, "conductivity_by_axis_W_per_m_K": {"a": 34, "b": 34, "c": 33}, "isotopically_pure_conductivity_W_per_m_K": 34, "conductivity_in_100_nm_grains_W_per_m_K": 13, "conductivity_by_axis_within_one_100_nm_grain_W_per_m_K": {"a": 13, "b": 13, "c": 12}, "frequency_below_which_heat_is_carried_in_100_nm_grains_cm-1": {"50%": 110, "90%": 258}, "percent_of_heat_by_the_lowest_three_branches_in_100_nm_grains": 66, "lattice_thermal_diffusivity_mm2_per_s": 11, "isochoric_heat_capacity_MJ_per_m3_K": 2.94, "heat_carriers": {"median_free_path_nm": 250, "median_speed_km_per_s": 3.8, "median_lifetime_ps": 51, "percent_of_heat_capacity_that_carries_half_the_heat": 0.55}, "frequency_below_which_heat_is_carried_cm-1": {"50%": 72, "90%": 202}, "percent_of_heat_by_frequency_cm-1": {"0 to 50": 24, "50 to 75": 27, "75 to 100": 21, "100 to 125": 12, "125 to 150": 3, "150 to 175": 1, "175 to 200": 2, "200 to 225": 3, "225 to 250": 3, "over 250": 5}, "percent_of_heat_by_branch": {"1": 26, "2": 36, "3": 24, "4": 1, "5": 0, "6": 0, "7 to 42": 12}, "modes_that_carry_the_most_heat": [{"branch": 3, "at": "q = (1/9, 0, 0)", "equivalent_wavevectors": 6, "frequency_cm-1": 54, "speed_km_per_s": 7.4, "lifetime_ps": 110, "percent_of_heat": 7.0}, {"branch": 2, "at": "q = (1/9, 0, 0)", "equivalent_wavevectors": 6, "frequency_cm-1": 28, "speed_km_per_s": 3.8, "lifetime_ps": 320, "percent_of_heat": 5.4}, {"branch": 1, "at": "q = (1/9, 0, 0)", "equivalent_wavevectors": 6, "frequency_cm-1": 27, "speed_km_per_s": 3.9, "lifetime_ps": 240, "percent_of_heat": 4.3}, {"branch": 2, "at": "q = (1/9, 0, 1/3)", "equivalent_wavevectors": 6, "frequency_cm-1": 42, "speed_km_per_s": 3.9, "lifetime_ps": 210, "percent_of_heat": 3.7}, {"branch": 2, "at": "q = (0, 1/9, 1/3)", "equivalent_wavevectors": 6, "frequency_cm-1": 43, "speed_km_per_s": 4.1, "lifetime_ps": 180, "percent_of_heat": 3.4}, {"branch": 3, "at": "q = (0, 0, 1/3)", "equivalent_wavevectors": 2, "frequency_cm-1": 58, "speed_km_per_s": 7.5, "lifetime_ps": 110, "percent_of_heat": 2.9}, {"branch": 1, "at": "q = (0, 1/9, 1/3)", "equivalent_wavevectors": 6, "frequency_cm-1": 43, "speed_km_per_s": 3.9, "lifetime_ps": 160, "percent_of_heat": 2.8}, {"branch": 3, "at": "q = (1/9, 0, 1/3)", "equivalent_wavevectors": 6, "frequency_cm-1": 78, "speed_km_per_s": 7.1, "lifetime_ps": 48, "percent_of_heat": 2.7}], "heat_capacity_weighted_anharmonic_linewidth_percent_of_frequency": 0.78, "cubic_forces_at_classical_thermal_displacements_percent_of_harmonic": 15, "four_phonon_percent_of_heat_carrying_phonons_scattering": 5, "tunnelling_percent_of_conductivity": 1}, "structure": {"cell": {"a": 5.903, "c": 14.512}, "sites": [["Zn", "6c", 0, 0, 0.3755], ["Fe", "3a", 0, 0, 0], ["Cr", "9d", 0.5, 0, 0.5], ["O", "6c", 0, 0, 0.239], ["O", "18h", 0.1529, 0.8471, 0.0883]], "relaxed_in": "r²SCAN+U (U = 2.5 eV on Fe and 1 eV on Cr)", "starting_structure": "a calculated one from the Materials Project"}, "ground_state": {"method": "r²SCAN+U", "program": "dft", "energy_above_hull_meV_per_atom": 1, "magnetic_order": "antiferromagnetic"}, "notes_on_the_results": {"notes": ["The forces are those of the antiferromagnetic state that was calculated, at 0 K. Its spins then have less symmetry than the crystal, so the fit averages the force constants over their domains, and misses the harmonic forces by 3.5%. Heat that the spins carry is left out, and so is their scattering of phonons. That scattering would lower the lattice's part, above all where the spins are disordered. In our test at 300 K, MnF₂, MnO and MnTe, and NiO and Fe₂O₃ with a U, came out at 0.7 to 1.4 times their measured conductivities, but Cr₂O₃ at 3.4 times.", "The conductivity would be 5% higher without four-phonon scattering, and unchanged in the relaxation-time approximation.", "Our own correction for the longest sound waves, which phono3py's mesh samples poorly, gives 16% of the conductivity.", "By the fitted force constants, the lowest optical mode at Γ is 169 cm⁻¹, moving the atoms mostly along c, with 54% of its kinetic energy on Zn, 29% on Fe and 11% on O (10% on O2); and the lowest mode of the waves that double the cell, at q = (1/2, 0, 1/2), is 101 cm⁻¹, moving the atoms mostly perpendicular to c, with 28% of its kinetic energy on Fe, 28% on Zn, 22% on O (17% on O2) and 22% on Cr. A mode can be low because its atoms are heavy, so these shares needn't show which atom is held most loosely.", "A separate calculation of its harmonic spectrum, by frozen waves, found no imaginary mode at its own wavevectors.", "The remaining notes are on the crystal's structure and ground state.", "In its magnetic order, a distortion strains the crystal by up to 0.2% and shifts atoms by up to 0.01 Å, which is averaged out in the structure that is given."]}, "run_times": {"this_property": ["Drawing of randomly displaced supercells: 3 s on 4 vCPUs (AMD EPYC).", "r²SCAN+U single point, 50 runs (spin-polarised): from 18 s (84 atoms, 4 k-points) to 1.8 min (140 atoms, 2×2×2 k-mesh) on 16 vCPUs (AMD EPYC), summing to 34 min.", "PBEsol+U single point (28 atoms, 36 k-points, spin-polarised): 33 s on 4 vCPUs (AMD EPYC).", "PBEsol+U single point (28 atoms, 150 k-points, spin-polarised): 28 s on 16 vCPUs (AMD EPYC).", "PBEsol+U relaxation (28 atoms, 36 k-points, spin-polarised, 6 steps): 25 s on 16 vCPUs (AMD EPYC).", "PBEsol+U single point with band energies, 2 runs (28 atoms, 150 k-points, spin-polarised): 34 s (bands at 20 k-points) and 55 s (bands at 96 k-points) on 16 vCPUs (AMD EPYC).", "PBEsol+U DFPT permittivity and Born charges with their ground state (28 atoms, 60 k-points, further k-points of its own for the field's response, spin-polarised): 61 s on 16 vCPUs (AMD EPYC).", "phono3py and FourPhonon, phonon Boltzmann transport with three-phonon scattering and randomly sampled four-phonon processes, after a fit of force constants to given forces (14 atoms, 729 three-phonon q-points): 6.9 min on 16 vCPUs (AMD EPYC).", "Together these used 12 vCPU-hours."]}}